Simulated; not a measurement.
{"formula": "Tl3Nd2AcTe6", "space_group": "C2/m", "property": "orbital make-up of the electronic states", "method": {"name": "r²SCAN+rVV10, with Löwdin's projections of the states", "program": "our DFT code", "known_error": "In our tests on 61 crystals, our DFT code and VASP agreed within 0.05 eV on a centre and 1 point on a share nine times in ten, but another choice of orbitals often changes a share by 10 to 60% of itself, and typically moves a centre by 0.1 eV, or by 0.3 for an early metal's d and 0.7 for a metal's p."}, "notes": ["Our DFT code projects the states on free atoms' orbitals, made orthogonal by Löwdin's method, and our own script averages over energy, so counts and shares are approximate.", "A shell's centre is the mean energy of the middle 80% of its filled states, over all its element's atoms, and its marks are the means around their 10% and 90% points. Its count includes its share of the bonds, so a formally empty shell has one too.", "Energies are from the valence-band top, and states are counted down to −12 eV, or −17 for Tl 6s, Tl 6p, Nd 5d, Ac 6d, Te 5s and Te 5p. A shell may have gaps between its marks, so its centre is a mean and needn't be a level. Weight in a distant band can pull a mark far out, and the centre too.", "The shares of the highest filled and the lowest empty state are means over any states that are degenerate with them. Those within 0.3 eV can differ, since a flatter band nearby can outweigh that state.", "The rest of the states lies in shells that aren't named, such as most elements' outer s, or in no orbital, as between the atoms. Most metals' empty p shells aren't projected on, so their neighbours' counts and shares take in part of that weight.", "The d shells of Nd and Ac are wide enough to take in part of the neighbours' states, so their weight in the filled states can be too high.", "The f shell of Ac is empty in the free atom, so its count is mixed in from other states, and its weight in the filled states depends much on the projection.", "These states are calculated without spin–orbit coupling, which would split Te 5p and Tl 6p.", "The remaining notes are on the crystal's structure and ground state.", "Nd is calculated as trivalent, with its 4f electrons held in the core, so their moment and levels are left out. Its PAW file is pslibrary's, regenerated with an added f projector that was set by agreement with VASP.", "Without spin–orbit coupling, a narrow gap in r²SCAN+rVV10 of a compound of Sb, Te, Hg or Tl can be too wide as well as too narrow.", "With spin–orbit coupling a gap in r²SCAN+rVV10 is usually too narrow, so it needn't be nearer the real one than the gap without.", "The ground state's values with spin–orbit coupling are our DFT code's without it, plus the changes that VASP finds in r²SCAN, since our DFT code can't add it with our PAW files that hold 4f electrons in the core."], "caution": "The crystal's structure or ground state is in some doubt; see the notes after the results.", "values": {"filled_shells": {"Tl 6s": {"electrons_per_atom": 1.9, "centre_eV": -5.07, "lower_mark_eV": -6.0, "upper_mark_eV": -1.4}, "Tl 6p": {"electrons_per_atom": 1.0, "centre_eV": null, "lower_mark_eV": null, "upper_mark_eV": -1.8}, "Nd 5d": {"electrons_per_atom": 1.9, "centre_eV": null, "lower_mark_eV": null, "upper_mark_eV": -1.5}, "Ac 6d": {"electrons_per_atom": 1.9, "centre_eV": null, "lower_mark_eV": null, "upper_mark_eV": -1.5}, "Ac 5f": {"electrons_per_atom": 0.4, "centre_eV": -3.25, "lower_mark_eV": -10.6, "upper_mark_eV": -1.1}, "Te 5s": {"electrons_per_atom": 1.7, "centre_eV": -10.79, "lower_mark_eV": -11.5, "upper_mark_eV": -9.8}, "Te 5p": {"electrons_per_atom": 4.5, "centre_eV": -2.3, "lower_mark_eV": -4.0, "upper_mark_eV": -1.3}}, "shares_within_0.3_eV_of_the_valence_band_top_percent": {"Te 5p": 70, "Tl 6s": 21, "Ac 5f": 3, "Tl 6p": 2, "Nd 5d": 1, "Te 5s": 1, "Ac 6d": 1, "the rest": 1}, "shares_within_0.3_eV_of_the_conduction_band_bottom_percent": {"Nd 5d": 57, "Ac 6d": 22, "Te 5p": 10, "Tl 6p": 1, "Te 5s": 1, "Ac 5f": 1, "the rest": 8}, "shares_of_the_highest_filled_state_percent": {"Te 5p": 72, "Tl 6s": 23, "Ac 5f": 3, "Te 5s": 1, "the rest": 1}, "shares_of_the_lowest_empty_state_percent": {"Nd 5d": 56, "Ac 6d": 24, "Te 5p": 9, "Te 5s": 1, "Tl 6p": 1, "the rest": 9}}, "structure": {"cell": {"a": 7.998, "b": 13.842, "c": 8.483, "beta": 108.3}, "sites": [["Tl", "2a", 0, 0, 0], ["Tl", "4g", 0, 0.3366, 0], ["Nd", "4h", 0, 0.1671, 0.5], ["Ac", "2d", 0, 0.5, 0.5], ["Te", "4i", 0.2294, 0, 0.724], ["Te", "8j", 0.2485, 0.3275, 0.7275]], "relaxed_in": "r²SCAN+rVV10", "starting_structure": "a calculated one from the Alexandria database"}, "ground_state": {"method": "r²SCAN+rVV10", "program": "our DFT code", "energy_above_hull_meV_per_atom": 12, "magnetic_order_without_4f_moments": "none"}, "notes_on_the_results": {"notes": ["Part of Tl 6p lies far down, among the s bands, which pull its lower mark down to −10.9 eV, and can pull its centre too, which comes out at −4.09 eV, so neither is given as a value.", "Part of Nd 5d lies far down, among the s bands, which pull its lower mark down to −8.6 eV, and can pull its centre too, which comes out at −2.80 eV, so neither is given as a value.", "Part of Ac 6d lies far down, among the s bands, which pull its lower mark down to −10.8 eV, and can pull its centre too, which comes out at −3.43 eV, so neither is given as a value.", "The remaining notes are on the crystal's structure and ground state.", "The ground state's band edges weren't searched for again with spin–orbit coupling, so its gap with that may be too wide."]}, "run_times": {"this_property": ["Our DFT code, r²SCAN+rVV10 single point with density of states (12 atoms, 48 k-points, 567-point k-mesh for the density of states): 88 s on 16 vCPUs (Intel Xeon)."]}}